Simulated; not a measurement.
{"formula": "TiAu2", "space_group": "I4/mmm", "property": "electric field gradients and quadrupole couplings", "method": {"name": "r²SCAN", "program": "dft", "known_error": "These runs use the DFT code's usual PAW data, as the ground state did."}, "notes": ["The gradients are for atoms at rest. Vzz is the tensor's principal value of largest size. A coupling is the size of eQVzz/h, for the isotope's tabulated quadrupole moment Q (Stone, IAEA, INDC(NDS)-0833, 2021).", "Spin–orbit coupling is left out, which can move the gradients at and beside Au. In our tests it moved some heavy elements' by next to nothing, and Bi's in Bi₂Se₃ by over half.", "The gradients are those of the magnetic state, whose order, uneven filling of the orbitals or slight distortion can give a site a gradient or an asymmetry that the structure's symmetry forbids. Where it makes a site's atoms differ, the largest is given. An NQR line leaves out the hyperfine field of that order, which would split it.", "The remaining notes are on the crystal's structure and ground state.", "r²SCAN can give a metal moments that are too large, or that the real one lacks, and can choose the wrong order."], "caution": "Some of these results are doubtful; see the notes after them.", "values": {"sites": {"Ti": {"Vzz_1e21_V_per_m2": 1.18, "asymmetry": 0.0, "isotope": "49Ti", "quadrupole_coupling_size_MHz": 7.03, "highest_NQR_line_MHz": 1.51}, "Au": {"Vzz_1e21_V_per_m2": -10.3, "asymmetry": 0.0, "Vzz_axis": "along c (along its bonds to Au and Ti)", "isotope": "197Au", "quadrupole_coupling_size_MHz": 137, "highest_NQR_line_MHz": 68.3}}}, "structure": {"cell": {"a": 3.434, "c": 8.585}, "sites": [["Ti", "2a", 0, 0, 0], ["Au", "4e", 0, 0, 0.3356]], "relaxed_in": "r²SCAN", "starting_structure": "a calculated one from the Materials Project"}, "ground_state": {"method": "r²SCAN", "program": "dft", "energy_above_hull_meV_per_atom": 0, "magnetic_order": "antiferromagnetic"}, "notes_on_the_results": {"notes": ["By Löwdin's projections in the DFT code, Au's d orbitals hold 9.62 electrons, and dxy + dx²−y² − (dxz + dyz)/2 − dz² is +0.04, with z along the axis of Vzz. These counts move charge from anions to cations, so they compare only between sites with like neighbours, and to about 0.03 electron. A positive imbalance makes Vzz more positive, but uneven p orbitals, which aren't counted, often outweigh it.", "The gradient at Au is less sure than the known error says. Those of linear gold(I) were 11 to 38% too small, and those of square-planar gold(III) up to 1.9 mm/s off, most of all where the measured one is near zero.", "At Ti, a coarser mesh of k-points may change the gradient by up to a quarter, or by 0.04 × 10²¹ V/m² where it is small."]}, "run_times": {"this_property": ["r²SCAN single point with electric field gradients (6 atoms, 3,888 k-points, spin-polarised): 75 s on 4 vCPUs (Intel Xeon).", "r²SCAN single point with electric field gradients on a coarser k-mesh as a check (6 atoms, 1,960 k-points, spin-polarised): 89 s on 4 vCPUs (Intel Xeon).", "r²SCAN single point (6 atoms, 2,000 k-points, spin-polarised): 23 s on 16 vCPUs (AMD EPYC).", "Together these used 17 vCPU-minutes."]}}